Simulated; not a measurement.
{"formula": "LaAlO3", "space_group": "R-3c", "property": "the elastic constants, and the bulk, shear and Young's moduli, in a hybrid", "method": {"name": "small strains in a hybrid, starting from the crystal as relaxed in HSEsol", "program": "dft", "run_in": "HSEsol", "as_run": ["The DFT code strained the relaxed crystal in HSEsol. Its stresses are corrected for a coarse k-mesh by runs of r²SCAN."], "in_general": "The crystal is strained slightly along each independent direction, in the hybrid that relaxed it and its own magnetic order. Each cell's atoms are relaxed on a coarse k-mesh, and r²SCAN's change of stress on a fine one corrects for that, except in a magnetic or correlated insulator, or where a strain nearly closes r²SCAN's gap. The moduli are Hill's means at 0 K. The DFT code relaxes the crystal and each strained cell's atoms, and gives the stresses. Our own scripts combine them and fit the constants."}, "notes": ["The DFT code strained the relaxed crystal in HSEsol. Its stresses are corrected for a coarse k-mesh by runs of r²SCAN."], "values": {"bulk_modulus_in_GPa": 211, "shear_modulus_in_GPa": 107, "Young's_modulus_in_GPa": 275}, "structure": {"cell": {"a": 5.321, "c": 12.978}, "sites": [["La", "6a", 0, 0, 0.25], ["Al", "6b", 0, 0, 0], ["O", "18e", 0.4673, 0, 0.25]], "relaxed_in": "HSEsol", "starting_structure": "a measured one from the Crystallography Open Database"}, "notes_on_the_results": {"notes": ["Elastic constants in GPa (atoms relaxed under strains of about 1%, x along a and y in the plane of a and b): C₁₁ = 358, C₁₂ = 156, C₁₃ = 113, C₃₃ = 422, C₄₄ = 129, C₁₄ = 58.0.", "A polycrystal, by Hill's mean: bulk modulus 211 GPa, shear modulus 107 GPa, Young's modulus 275 GPa, Poisson's ratio 0.28.", "Held at HSEsol's lattice and not its own, and with its atoms relaxed, r²SCAN gives a bulk modulus of 226 GPa and a shear modulus of 125 GPa."]}, "run_times": {"this_calculation": ["r²SCAN relaxation in a fixed cell for the elastic constants (10 atoms, 6×6×6 k-mesh, 3 steps): 8 s on 4 vCPUs (AMD EPYC).", "r²SCAN relaxation in a fixed cell for the elastic constants, 4 runs (10 atoms, 6×6×6 k-mesh): from 14 s to 18 s (both of those: 6 steps) on 16 vCPUs (AMD EPYC), summing to 65 s.", "HSEsol relaxation in a fixed cell for the elastic constants, 4 runs (10 atoms, 3×3×3 k-mesh): from 35 s (6 steps) to 53 s (8 steps) on 16 vCPUs, summing to 2.9 min.", "r²SCAN single point for the elastic constants, 8 runs (10 atoms): from 3 s (3×3×3 k-mesh) to 5 s (6×6×6 k-mesh) on 4 vCPUs (AMD EPYC), summing to 32 s.", "Together these used 66 vCPU-minutes."]}}